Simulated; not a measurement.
{"formula": "Sr2CdWO6", "space_group": "I4/m", "property": "relaxed structure and formation energy", "method": {"name": "r²SCAN", "program": "dft", "known_error": "On oxides and halides in our tests, it missed measured formation enthalpies by 0.07 eV per atom and volumes by 1% on average. Its competing phases and elements may have used any of our builds. Put on one zero, their energies agreed within 0.13 meV per atom in nine of ten, but about one magnetic run in fifty ended in another state."}, "notes": ["A learned potential took the relaxation's first steps, and DFT finished it. No distortion of lower symmetry was looked for, except any that an order of spins or orbitals brings, so the crystal may be unstable against one.", "The values with spin–orbit coupling rest on a further run, with no atom moved. All the others leave it out.", "The hull is built from a list of measured and predicted phases of these elements, in the same method. Most of those were relaxed by a learned potential and then loosely by DFT, which in a few left the potential's cell as it was.", "In our tests the cohesive energies of 22 transition metals missed by 0.4 eV per atom on average, and a compound carries its elements' errors in proportion.", "A label such as O1 counts that element's sites, in the structure's order.", "The formation energy is relative to fcc Sr (ferromagnetic in r²SCAN, unlike the real metal; the moments lower that metal by about 8 meV per Sr atom), hcp Cd, bcc W and O₂ molecules.", "A real form can lie above another if it is made at high pressure or temperature. DFT can also misrank two forms, as r²SCAN puts rutile above anatase, and hcp Co above bcc.", "In a wide-gap oxide of Ti, V, Nb, Ta, Mo or W, the gap in r²SCAN is typically 0 to 15% below the measured edge of absorption, by our tests."], "structure": {"cell": {"a": 5.724, "c": 8.325}, "sites": [["Sr", "4d", 0, 0.5, 0.25], ["Cd", "2a", 0, 0, 0], ["W", "2b", 0, 0, 0.5], ["O", "4e", 0, 0, 0.2691], ["O", "8h", 0.2082, 0.3356, 0]], "relaxed_in": "r²SCAN", "before_relaxation": {"source": "a calculated one from the Materials Project", "space_group": "I4/m", "cell": {"a": 5.72, "c": 8.346}, "sites": [["Sr", "4d", 0, 0.5, 0.25], ["Cd", "2a", 0, 0, 0], ["W", "2b", 0, 0, 0.5], ["O", "4e", 0, 0, 0.2694], ["O", "8h", 0.207, 0.3367, 0]]}}, "values": {"formation_energy_eV_per_atom": -2.617, "energy_above_hull_meV_per_atom": 17, "cohesive_energy_eV_per_atom": 5.58, "band_gap_eV": 3.57, "gap_is_direct": true, "least_direct_gap_eV": 3.57, "density_g_per_cm3": 6.91, "volume_Å3_per_atom": 13.64, "magnetic_order": "none", "formation_energy_with_spin_orbit_eV_per_atom": -2.611, "band_gap_with_spin_orbit_eV": 3.49, "least_direct_gap_with_spin_orbit_eV": 3.49, "dimensions_of_bonding": 3, "is_polar": false, "nearest_neighbours_Å": {"W–O": 1.92, "Cd–O": 2.24, "Sr–O": 2.58}, "neighbours": {"Sr": "12 O (4 at 2.58, 4 at 2.87 and 4 at 3.29 Å) [distorted SrO₁₂ cuboctahedron]", "Cd": "6 O (2 at 2.24 and 4 at 2.26 Å) [CdO₆ octahedron]", "W": "6 O at 1.92 Å [WO₆ octahedron]", "O1": "1 W at 1.92 Å, 1 Cd at 2.24 Å (W–O–Cd 180°) and 4 Sr at 2.87 Å", "O2": "1 W at 1.92 Å, 1 Cd at 2.26 Å (W–O–Cd 151°) and 4 Sr (2 at 2.58 and 2 at 3.29 Å)"}, "shortest_distances_of_other_pairs_Å": {"Sr–Cd": 3.54, "Sr–W": 3.54}, "lowest_mixture_of_other_formulas": [{"formula": "Sr2WO5", "space_group": "C2/m", "share_of_atoms": 0.8, "formation_energy_eV_per_atom": -2.97, "structure_is_from": "our own calculations"}, {"formula": "CdO", "space_group": "Fm-3m", "share_of_atoms": 0.2, "formation_energy_eV_per_atom": -1.257, "structure_is_from": "the Materials Project"}], "energy_above_that_mixture_meV_per_atom": 11}, "notes_on_the_results": {"notes": ["Through its 12 O, Sr shares faces with 6 Sr, 4 Cd and 4 W, and corners with 12 Sr. Through its 6 O, Cd shares faces with 8 Sr, and corners with 6 W. Through its 6 O, W shares faces with 8 Sr, and corners with 6 Cd.", "The crystal lies 17 meV per atom above another structure of this formula, one from the Materials Project in space group P2_1/c. That structure has a formation energy of −2.634 eV per atom and 13.7 Å³ per atom, and is listed with 20 atoms in its primitive cell. On its own mesh of k-points, that structure's gap is 3.7 eV in r²SCAN. The Materials Project or the COD lists a sample in that space group.", "The relaxed crystal is itself among the listed phases, one from the Materials Project, and the Materials Project or the COD lists a sample in its space group.", "No moments survive from a start with parallel spins.", "The band gap is direct, at the zone-boundary point k = (0.5, 0.5, 0). Here k is in the reciprocal axes of the conventional cell."]}, "run_times": {"relaxation_and_ground_state": ["r²SCAN single point, 3 runs (10 atoms): from 7 s (4×4×4 k-mesh) to 8 s (300 k-points) on 4 vCPUs (AMD EPYC), summing to 23 s.", "r²SCAN relaxation (10 atoms, 4×4×4 k-mesh, 5 steps): 9 s on 4 vCPUs (AMD EPYC).", "r²SCAN single point with band energies, 2 runs (10 atoms, 4×4×4 k-mesh): 9 s (bands at 25 k-points) and 10 s (bands at 77 k-points) on 4 vCPUs (AMD EPYC).", "r²SCAN+SOC single point with band energies (10 atoms, 4×4×4 k-mesh, bands at 10 k-points): 14 s on 4 vCPUs (AMD EPYC).", "Together these used 4.3 vCPU-minutes."]}}